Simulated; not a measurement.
{"fragment": "CH2CHCH", "formula": "C3H4", "face": "MnP-type RhSi(011)", "about": "Part of a network of reactions for the thermal atomic layer deposition of RhSi on itself. The slab was cut from the crystal at rev-vdW-DF2's lattice (a = 5.570, b = 3.107, c = 6.393 Å), and is 7.0 Å thick, with its lowest 50% of atoms held and Si outermost. In rev-vdW-DF2 it had the lowest surface energy of 38 endings of 9 low-index faces that aren't polar, each in its smallest cell, at chemical potentials midway between those of the film's equilibria with its two neighbouring solids. In rev-vdW-DF2's tests of this slab with Cl, CO and an adatom, a finer k-mesh than the energies' moved an energy of adsorption by up to 0.02 eV (1.2%), and more held layers by 0.05 eV (3.8%), where the percentages are of those energies' mean size. The film is taken to be this form of the crystal, though it may grow in another, or be amorphous.", "method": "Plane-wave PAW DFT. rev-vdW-DF2 made the structures and vibrations, from starts that learned potentials proposed, and r²SCAN+rVV10, optB88-vdW and RPBE are single points on those structures. optB88-vdW is close kin to rev-vdW-DF2, so their agreement shows little, and RPBE has no dispersion, so it binds large fragments too weakly. A star marks what is adsorbed. Each fragment is alone in its cell on a clean face, where a film that grows is crowded and rough. Energies are electronic, with no zero-point energy unless they say so. The slab is Rh48Si48, with its lowest 48 atoms held, in a cell of 1.58 nm² by 25 Å, with a dipole correction. Its k-mesh is 2×2 shifted for structures and 2×2 shifted for energies, which are extrapolated from a Gaussian smearing of 0.2 eV. Each energy had a search for lower electronic states. rev-vdW-DF2's also tested for a magnet, and the other methods have spin only where it found one. Free molecules and solids were relaxed in rev-vdW-DF2 too, in cells and meshes of their own, and each method has one cutoff for them and the slab. Atoms count as bonded within 1.22 times the sum of their covalent radii plus 0.1 Å, and hollows of different stacking aren't told apart. Wavenumbers are with the slab held still, so by the reduced mass the stretch of a bond to one of its atoms is too low, by up to about half where that atom is much the lighter.", "search": "The learned potential PET-MAD relaxed 112 starts, which were made by docking it at random sites. It then tried 64 changes to the lowest. Another learned potential relaxed 144 more starts. DFT relaxed 4 of the proposed structures.", "known_errors": ["Against 9 binding energies of H, O and small molecules on Ru, Rh and Ir, derived from measurements, the mean absolute error was 0.33 eV (29% of the mean size) in rev-vdW-DF2, 0.49 (43%) in r²SCAN+rVV10, 0.33 (29%) in optB88-vdW and 0.29 (25%) in RPBE. In rev-vdW-DF2, all of them were too strong. RPBE's error is mostly that of NH₃ and two alkanes, which it binds too weakly or not at all. In rev-vdW-DF2, 7 differences between them of over 0.2 eV (0.61 on average) were 25% off, and 100% had the right sign. So rev-vdW-DF2 missed our pass mark (0.2 eV and 25%, with differences under 50% off and 85% right in sign). Trends between faces are barely tested. No measured case had a halogen, a precursor or a large ligand, or was on Mo or a compound.", "A random 75 early fragments were searched again, about three times as hard and from another seed. In rev-vdW-DF2 that found a state over 0.1 eV lower (3% of a mean formation energy) in 6 of them, by at most 0.8 eV. The larger ones among them had had about 50 to 65 starts on PET-MAD, where later ones have 112."], "first_starts_that_became_something_else_on_PET-MAD": {"cyclo[CH2CHCH]*": 1}, "formation_energy_eV": {"reaction": "3 CH4(g) → CH2CHCH* + 4 H2(g)", "rev-vdW-DF2": 2.56, "r²SCAN+rVV10": 2.8, "optB88-vdW": 2.53, "RPBE": 3.51, "range": "0.98 eV, 34% of their mean size (0.27 eV without RPBE)", "signs": "agree"}, "in_rev-vdW-DF2": {"bonded": "C to 1 Rh and 1 Si; C to 1 Si", "bonds_to_the_slab_Å": {"C1–Si(s)": [1.88], "C1–Rh(s)": [2.31], "C5–Si(s)": [1.92]}, "own_bonds_Å": {"C1–H2": 1.1, "C1–C3": 1.4, "C3–H4": 1.1, "C3–C5": 1.5, "C5–H6": 1.1, "C5–H7": 1.1}, "bader_charge_e": -1.27, "bader_charges_e": {"C1": -0.76, "H2": 0.05, "C3": -0.06, "H4": 0.04, "C5": -0.61, "H6": 0.03, "H7": 0.04}, "work_function_eV": {"clean": 4.84, "with_it": 4.64}, "d_band_centre_of_the_bonded_atoms_when_clean_eV": -2.07, "largest_move_of_a_slab_atom_Å": 0.24, "poses_and_their_eV_above_it_on_the_structures_mesh": [["C to 1 Rh and 1 Si; C to 1 Si", 0.0], ["C to 1 Rh and 1 Si; C to 1 Rh; C to 1 Si", 0.05]], "structure_Å": "C1 0.00 0.00 1.45; H2 1.06 -0.21 1.65; C3 -0.90 -0.93 1.97; H4 -0.47 -1.84 2.41; C5 -2.39 -0.80 2.08; H6 -2.82 -1.54 2.76; H7 -2.73 0.21 2.36; Rh(s) -0.48 -0.99 -0.59; Si(s) -0.31 1.39 0.22; Si(s) -2.77 -1.16 0.24"}, "run_times": ["a search for a fragment's poses with the learned potential PET-MAD (103 atoms): 642 s on 16 vCPUs (AMD EPYC).", "relaxations with a learned potential, and not DFT (103 atoms): 9 s on one shared H100.", "rev-vdW-DF2 relaxation of a slab, 5 runs (96 to 103 atoms): 34 to 433 s each on 16 vCPUs (AMD EPYC).", "rev-vdW-DF2 single point on a slab, with a search for lower electronic states, 4 runs (96 to 103 atoms): 30 to 407 s each on 16 vCPUs (AMD EPYC).", "r²SCAN+rVV10 single point on a slab, with a search for lower electronic states, 2 runs (96 to 103 atoms): 138 to 146 s each on 16 vCPUs (AMD EPYC).", "optB88-vdW single point on a slab, with a search for lower electronic states, 2 runs (96 to 103 atoms): 26 to 64 s each on 16 vCPUs (AMD EPYC, Intel Xeon).", "RPBE single point on a slab, with a search for lower electronic states, 2 runs (96 to 103 atoms): 19 to 37 s each on 16 vCPUs (AMD EPYC).", "rev-vdW-DF2 force constants of an adsorbate by finite differences in the DFT code, 2 runs (103 atoms): 556 to 750 s each on 16 vCPUs (AMD EPYC)."]}